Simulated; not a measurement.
{"property": "segregation of a dopant, solute or vacancy to a planar fault", "host": "Ru", "host_structure": "hcp", "fault": "I2 stacking fault on (0 0 0 1)", "guest": "Mn on a site of Ru", "series": ["Guests on sites of Ru at the I2 stacking fault on (0 0 0 1) in hcp Ru"], "definition": "A segregation energy is that of the cell with the guest at a site, less that with it at the reference, 11.8 Å from the fault's middle. A negative one means that the fault binds the guest.", "method": "r²SCAN, with plane waves and PAW, in a fixed periodic cell of 144 sites, in which the faults lie 26 Å apart and the guest 9.4 Å from its images. The learned potential PET-MAD, which knows no charge, relaxed 15 starts, with the guest or its neighbours pushed off each site. r²SCAN relaxed every atom, from each ideal site, keeping each start's symmetry. The plane waves faded out smoothly about a cutoff of 480 eV, with Gaussian smearing of 0.2 eV, and energies are taken to zero width. It was relaxed on 4×4×1 k-points, and its energy is on 7×7×2. The DFT code's search for lower electronic states ran on each final structure, on the coarser mesh, and included magnetic ones. PBEsol and RPBE repeated the main sites as single points on r²SCAN's structures, at 360 and 360 eV. The structures were scaled by 0.996 for PBEsol and 1.011 for RPBE, which brings the pure host to that functional's own volume. There is no spin–orbit coupling, and no vibration or temperature. Neighbours are listed out to 3.22 Å, or to 1.22 times the nearest one's distance if that is more.", "known_errors": "No segregation energy has been checked directly. The changes that they imply in an intrinsic fault's energy missed their check against four measured alloys of Cu and Ag, with 5 to 10% of solute: all fell, as measured, but the median error was 75% (8 mJ/m²), and the three of Cu fell too far. Wider or longer cells, or denser k-meshes, moved the energies of ten substitutional solutes in nonmagnetic elemental metals by 0.005 eV (5%) on average, and at most by 0.02. Larger cells weren't tried in compounds. A search with three times the starts and no symmetry changed one of 13 cases drawn at random, none of them an interstitial, by over 0.01 eV. That was Ni in TiN, by 0.06, which can leave its site in several directions. A metal's expansion is an estimate, corrected by the finer mesh's stress and a guessed stiffness, and can differ by 0.05 Å from its relaxed structure's.", "doubts": ["Some of these results are doubtful; see the notes after them."], "segregation_energy_on_the_site_nearest_the_fault's_middle_eV": {"r2SCAN": -0.275, "PBEsol": -0.012, "RPBE": -0.144}, "sites": [{"height_ang": -1.11, "segregation_energy_eV": {"r2SCAN": -0.275, "PBEsol": -0.012, "RPBE": -0.144}, "r2SCAN": {"without_the_guest": {"stacking": "cubic", "neighbours_ang": "3 Ru at 2.643, 6 Ru at 2.704, 3 Ru at 2.720", "bader_charge_e": -0.01}, "neighbours_ang": "1 Ru at 2.666, 2 Ru at 2.674, 2 Ru at 2.709, 1 Ru at 2.723, 6 Ru at 2.734", "move_off_the_site_ang": 0.04, "bader_charge_e": 0.72, "moment_muB": 3.37, "segregation_on_the_coarser_mesh_eV": -0.264}}, {"height_ang": -3.25, "segregation_energy_eV": {"r2SCAN": -0.047, "PBEsol": 0.003, "RPBE": -0.02}, "r2SCAN": {"without_the_guest": {"stacking": "hexagonal", "neighbours_ang": "3 Ru at 2.627, 3 Ru at 2.643, 6 Ru at 2.704", "bader_charge_e": 0.01}, "neighbours_ang": "4 Ru at 2.651, 2 Ru at 2.659, 6 Ru at 2.701", "move_off_the_site_ang": 0.02, "bader_charge_e": 0.7, "moment_muB": 3.14, "segregation_on_the_coarser_mesh_eV": -0.049}}, {"height_ang": -5.36, "segregation_energy_eV": {"r2SCAN": 0.014}, "r2SCAN": {"without_the_guest": {"stacking": "hexagonal", "neighbours_ang": "3 Ru at 2.627, 3 Ru at 2.648, 6 Ru at 2.704", "bader_charge_e": 0.0}, "neighbours_ang": "3 Ru at 2.625, 3 Ru at 2.654, 6 Ru at 2.705", "move_off_the_site_ang": 0.0, "bader_charge_e": 0.69, "moment_muB": 3.05, "segregation_on_the_coarser_mesh_eV": 0.012}}, {"height_ang": -9.63, "segregation_energy_eV": {"r2SCAN": -0.007}, "r2SCAN": {"without_the_guest": {"stacking": "hexagonal", "neighbours_ang": "6 Ru at 2.643, 6 Ru at 2.704", "bader_charge_e": 0.0}, "neighbours_ang": "6 Ru at 2.649, 6 Ru at 2.705", "move_off_the_site_ang": 0.0, "bader_charge_e": 0.7, "moment_muB": 3.12, "segregation_on_the_coarser_mesh_eV": -0.01}}, {"height_ang": -11.76, "role": "the reference", "stands_at_eV": 0.0, "r2SCAN": {"without_the_guest": {"stacking": "hexagonal", "neighbours_ang": "6 Ru at 2.641, 6 Ru at 2.704", "bader_charge_e": 0.0}, "neighbours_ang": "4 Ru at 2.644, 2 Ru at 2.648, 6 Ru at 2.705", "move_off_the_site_ang": 0.0, "bader_charge_e": 0.69, "moment_muB": 3.09}}], "change_in_the_fault's_energy_for_each_percent_of_those_sites_mJ_per_m2": {"about": "It's an estimate for dilute guests spread at random, with no segregation. One part sums the energies on the 6 atomic planes of Ru nearest the fault, and is uncertain by about 1.1, from the reference alone. The other is from the fault's own stress, as each per cent changes the lattice by −0.007%, taken as alike along all axes.", "r2SCAN": -15.8, "its_parts": {"from_the_sites": -15.6}}, "relaxation_volume_at_the_reference_from_the_cell's_pressure_r2SCAN_ang3": -0.3, "clean_fault_r2SCAN": {"energy_mJ_per_m2": 661, "expansion_along_the_normal_ang": 0.08, "volume_for_each_site_ang3": 13.54}, "perfect_crystal_r2SCAN": {"space_group": "P6_3/mmc (194)", "unstrained_cell_to_which_the_indices_refer": {"a_ang": 2.704, "b_ang": 2.704, "c_ang": 4.263, "alpha": 90.0, "beta": 90.0, "gamma": 120.0}, "bulk_modulus_at_fixed_shape_and_sites_GPa": 338}, "structures_r2SCAN": {"about": "The atoms are those nearest the guest, in Å from it, with z along the fault's normal.", "cell_ang": [[8.113, -4.684, 0.0], [0.0, 9.368, 0.0], [-1.352, -0.781, 25.654]], "at_a_height_of_-1.11_ang": ["Mn 0.000 0.000 0.000", "Ru -1.337 -0.772 -2.174", "Ru 0.011 1.561 -2.171", "Ru 1.357 -0.771 -2.171", "Ru 0.018 -1.575 2.203", "Ru -1.355 0.803 2.203", "Ru 1.388 0.801 2.202", "Ru 1.359 2.371 -0.033", "Ru 2.733 -0.009 -0.033", "Ru -1.374 -2.364 -0.033", "Ru 1.375 -2.364 -0.034", "Ru -2.735 -0.008 -0.033", "Ru -1.359 2.373 -0.034", "Ru -2.674 -1.544 2.185", "Ru 0.011 -3.107 -2.163", "Ru -2.685 1.563 -2.163", "Ru 2.708 1.563 -2.164", "Ru 2.710 -1.544 2.183", "Ru 0.017 3.119 2.183", "Ru 0.009 0.005 -4.278", "Ru -1.344 -0.776 4.325", "Ru 0.007 1.565 4.325", "Ru 1.359 -0.776 4.325", "Ru -1.322 -3.884 2.195", "Ru -4.025 0.797 2.195", "Ru 1.359 -3.885 2.194", "Ru -2.685 3.120 2.194", "Ru -1.342 3.910 -2.175", "Ru 2.716 -3.117 -2.175", "Ru 4.069 -0.774 -2.175"], "at_the_reference": ["Mn 0.000 0.000 0.000", "Ru 0.000 -1.557 2.136", "Ru -1.348 0.779 2.136", "Ru 1.349 0.779 2.137", "Ru 1.344 0.776 -2.142", "Ru -0.004 -1.558 -2.141", "Ru -1.351 0.776 -2.141", "Ru -1.355 -2.340 -0.003", "Ru -2.704 -0.003 -0.003", "Ru 1.350 2.345 -0.003", "Ru 2.706 -0.004 -0.003", "Ru 1.357 -2.341 -0.002", "Ru -1.348 2.346 -0.002", "Ru -2.702 -1.560 2.123", "Ru 2.702 -1.560 2.123", "Ru 2.697 -1.562 -2.128", "Ru 0.000 3.120 2.123", "Ru -0.004 3.117 -2.128", "Ru -2.706 -1.562 -2.128", "Ru 0.002 0.001 4.250", "Ru -0.003 -0.002 -4.252", "Ru 2.701 3.120 -2.132", "Ru 4.053 0.779 -2.132", "Ru -1.351 -3.904 2.127", "Ru 1.351 -3.904 2.127", "Ru -4.056 0.782 2.127", "Ru -2.705 3.122 2.127", "Ru 1.348 -3.907 -2.132", "Ru -2.709 3.120 -2.132", "Ru 0.001 -4.682 -0.003"]}, "notes_on_the_results": {"doubts": ["In PBEsol the largest moments at the main sites are 1.35, 2.41 and 1.62 μB, unlike r²SCAN's, so its energies are of another magnetic state."]}, "run_times": ["r²SCAN relaxation of the perfect crystal, in the DFT code (2 atoms): 19 s on 8 vCPUs (AMD EPYC).", "r²SCAN relaxation of a fault, with single points of it and of the perfect crystal, in the DFT code (12 atoms): 246 s on 16 vCPUs (AMD EPYC).", "a search of a guest's sites and forms on the learned potential PET-MAD (144 atoms): 46 s on 16 vCPUs (Intel Xeon).", "r²SCAN runs of the wide cell without a guest, in the DFT code, 2 runs (144 atoms): 126 to 395 s each on 16 vCPUs (AMD EPYC).", "r²SCAN relaxation and single point of a guest at one site, in the DFT code, 5 runs (144 atoms): 1,828 to 2,031 s each on 32 vCPUs (AMD EPYC, Intel Xeon).", "PBEsol search for the perfect crystal's volume, in the DFT code (2 atoms): 7 s on 8 vCPUs (AMD EPYC).", "PBEsol single points on r²SCAN's structures, in the DFT code, 3 runs (144 atoms): 703 to 850 s each on 32 vCPUs (AMD EPYC).", "RPBE search for the perfect crystal's volume, in the DFT code (2 atoms): 9 s on 8 vCPUs (AMD EPYC).", "RPBE single points on r²SCAN's structures, in the DFT code, 3 runs (144 atoms): 636 to 680 s each on 32 vCPUs (AMD EPYC)."]}